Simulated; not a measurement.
{"formula": "NdRhIn5", "space_group": "P4/mmm", "property": "vacancy", "of": {"defect": "In vacancy", "site": ["In", "1c", 0.5, 0.5, 0], "charge": 0}, "method": {"name": "r²SCAN supercell, relaxed in a fixed cell", "program": "our DFT code", "known_error": "In 25 pure metals the vacancy's energy was 0.3 eV from the measured one on average and up to 1.1 eV off; no alloy or metallic compound was checked, and of magnetic compounds only two oxides, whose O vacancies were 0.3 and 0.9 eV too high."}, "notes": ["It is in a supercell of 56 atoms that repeats every 12.0 Å.", "The 4f electrons of Nd are held in the core, so their moments are left out, and their number can't change beside a vacancy.", "In the compound the chemical potential of In is at most its element's, and wherever it is lower, the vacancy costs less by as much.", "An element's sites are numbered in the order in which the structure lists them.", "The remaining notes are on the crystal's structure and ground state.", "Nd is calculated as trivalent, with its 4f electrons held in the core, so their moment and levels are left out. Its PAW file is pslibrary's, regenerated with an added f projector that was set by agreement with VASP."], "values": {"formation_energy_with_its_atom_put_in_its_element_eV": 1.12, "the_same_with_no_atom_moved_eV": 1.28, "element_as": "tetragonal In (space group I4/mmm)", "change_of_net_moment_without_4f_moments_muB": 0.0}, "structure": {"cell": {"a": 4.659, "c": 7.569}, "sites": [["Nd", "1a", 0, 0, 0], ["Rh", "1b", 0, 0, 0.5], ["In", "1c", 0.5, 0.5, 0], ["In", "4i", 0, 0.5, 0.3057]], "relaxed_in": "r²SCAN", "starting_structure": "a calculated one from the Materials Project"}, "ground_state": {"method": "r²SCAN", "program": "our DFT code", "energy_above_hull_meV_per_atom": 0, "magnetic_order_without_4f_moments": "none"}, "notes_on_the_results": {"notes": ["Of the sites that DFT relaxed, the cheapest is In1. The energy with no atom moved is rough, since it adds the gain by relaxing as found on the relaxation's coarser k-points.", "Relaxing moves the nearest atoms: 8 In by 0.10 Å inwards; 4 Nd by 0.02 Å outwards.", "The final run's finer k-points lowered the vacancy's energy by 0.11 eV, which is included. A learned potential (PET-OMat) gave DFT its first guesses, and found no other low minimum by pushing the atoms around this vacancy. Also relaxed: In2, 0.08 eV higher (its largest move is In's 1.47 Å and its shortest new contact is In–In at 3.57 Å)."]}, "run_times": {"this_property": ["The learned potential PET-OMat, relaxations of a supercell with a vacancy (55 atoms, 2 defect positions): 42 s on 16 vCPUs (AMD EPYC).", "Our DFT code, r²SCAN relaxation in a fixed cell, 4 runs (16 k-points): from 25 s (55 atoms, 4 steps) to 74 s (55 atoms, 9 steps) on 16 vCPUs (AMD EPYC), summing to 3.1 min.", "Our DFT code, r²SCAN single point, 10 runs (55 atoms): from 18 s (16 k-points) to 2.6 min (5×5×5 k-mesh) on 16 vCPUs (AMD EPYC), summing to 9.2 min.", "Our DFT code, r²SCAN single point, 2 runs (7 atoms): 5 s (128 k-points) and 11 s (1,000 k-points) on 4 vCPUs (AMD EPYC).", "Together these used 3.5 vCPU-hours.", "Its runs, timed or not, include those on the perfect crystal, but not any shared ones behind its element's energy."]}}